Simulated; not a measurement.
{"material": "amorphous As₄₇Te₃₁Se₂₂", "family": "selector and phase-change alloys", "design": {"base": "As", "second": "Se", "second_percent": 22, "third": "Te", "third_percent": 31, "fourth": null, "fourth_percent": 0}, "nominal_atomic_percent": {"As": 47.0, "Se": 22.0, "Te": 31.0}, "method": "A learned potential (a NEP) cooled 6 melts of about 100 atoms (starting temperature 1200 K) at 0.7 K/ps, under 0.3 GPa, and another, PET-MAD, annealed them. r²SCAN+rVV10 then relaxed each glass's atoms and volume at 0 K. The melts were cooled under a load, which was chosen to bring six trial glasses near their measured densities. So fast a quench leaves more disorder than a real glass has, and the composition may really crystallise or unmix. VASP then calculated the cells in r²SCAN+rVV10 at one k-point, without spin. A cell counts as relaxed if no force is over 0.15 eV/Å. A learned potential proposes how the ions follow a strain or a field, and directions in which it slides are pinned. That can leave one cell's modulus a fifth too high. The moduli are Voigt's averages, an upper bound. Neighbours are counted within 0.4 Å of the sum of their covalent radii but not across four-membered rings, and their means are over the atoms. The mean bond length averages each kind of bond's median. The formation energy is from the elements' crystals and molecules, whose runs had their own cutoff and k-meshes, with no correction. The electrons' responses are plain r²SCAN's. The spectrum is of independent electrons on a finer mesh, with the empty bands raised by HSE06's shift. Tauc's line is fitted where α is 100,000 to 400,000 per cm. The index is at 1550 nm, from that spectrum alone. The index leaves out the defects' absorption, below the Tauc gap or under 0.25 eV in r²SCAN. A nearly gapless cell's index can be a fifth from the others'.", "check_against_measurements": {"summary": "Against measurements on chalcogenide films and glasses, this method's mean error, and its root-mean-square error in a change, were: density 3% low and 4% (32 cases, and 1 with no value); Young's modulus 14% low and 20% (32 cases); index 7% high and 11% (18 cases); dielectric constant κ 4% high and 24% (8 cases, and 2 with no value); Tauc gap 22% low and 29% (27 cases). Over amorphous materials of all sorts, they were 1% high and 2% for 50 bond lengths, and 1% high and 13% for 53 coordination numbers. Between like materials the Tauc gap did no better than predicting no change. There were too few cases to judge dielectric constant κ. No formation energy or thermal conductivity was compared.", "properties": {"density": {"bar": "met", "least_change_taken_as_resolved": "10%"}, "Young's modulus": {"bar": "missed, with an error in a change of 20%, against a bar of 13% and 44% for predicting no change", "least_change_taken_as_resolved": "22%"}, "refractive index": {"bar": "missed, with an error in a change of 11%, against a bar of 3.5% and 22% for predicting no change", "least_change_taken_as_resolved": "13%"}, "mean bond length": {"bar": "missed, with an error in a change of 2.7% among films, against a bar of 2% and 22% for predicting no change", "least_change_taken_as_resolved": "4%"}, "mean coordination number": {"bar": "missed, with an error in a change of 13% (15% among films), against a bar of 10% and 69% for predicting no change", "least_change_taken_as_resolved": "17%"}}, "failed": {"Tauc gap, between like materials": "an error in a change of 29%, against a bar of 9% and 24% for predicting no change"}}, "remarks": ["Tauc's line is fitted to the cells' mean r²SCAN spectrum of independent electrons, raised by that much, where α is 100,000 to 400,000 cm⁻¹."], "density_g_per_cm3": {"mean": 5.04, "standard_error": 0.018, "cells": 6}, "youngs_modulus_gpa": {"mean": 18.918, "standard_error": 0.685, "cells": 6}, "refractive_index": {"mean": 3.704, "standard_error": 0.077, "cells": 4}, "tauc_gap_ev": {"mean": 0.96, "standard_error": 0.027, "cells": 4}, "mean_coordination": {"mean": 2.487, "standard_error": 0.014, "cells": 6}, "mean_bond_length_angstrom": {"mean": 2.553, "standard_error": 0.003, "cells": 6}, "formation_energy_ev_per_atom": {"mean": 0.062, "standard_error": 0.003, "cells": 6}, "reuss_lower_bound_on_youngs_modulus_gpa": 17.154, "neighbours": {"As": {"As": {"number": 1.128, "median_distance_angstrom": 2.511}, "Se": {"number": 0.887, "median_distance_angstrom": 2.423}, "Te": {"number": 0.989, "median_distance_angstrom": 2.645}}, "Se": {"As": {"number": 1.894, "median_distance_angstrom": 2.423}, "Te": {"number": 0.076, "median_distance_angstrom": 2.663}}, "Te": {"As": {"number": 1.5, "median_distance_angstrom": 2.645}, "Se": {"number": 0.054, "median_distance_angstrom": 2.663}, "Te": {"number": 0.516, "median_distance_angstrom": 2.816}}}, "spectrum": {"note": "Near and below the gap it includes the defect states that so fast a quench leaves.", "photon_energy_ev": [0.5, 1.0, 1.5, 2.0, 2.5, 3.0, 3.5, 4.0], "epsilon_2": [11.283, 1.133, 4.713, 10.295, 13.058, 13.805, 13.377, 12.393]}, "notes_on_the_results": {"remarks": ["Cell 2 gave no response to a field. Its gap in r²SCAN is under 0.25 eV, which is too narrow for a finite field.", "Cell 3 gave no response to a field. The electrons didn't reach self-consistency.", "Cell 4 gave no response to a field. Its ε∞ was very uneven or far too large, as a level in the gap can make it, and is left out.", "HSE06's highest filled and lowest empty levels at Γ, which may be a defect's, lie 1.12, 0.38, 1.30, 0.72 eV apart in the cells. It puts the six levels on each side of the gap 0.37 eV further apart, on average, than r²SCAN does.", "The cells' own indices are 3.618, 3.876, 3.534, 3.780, and those cells' mean density is 5.054 g/cm³."]}, "run_times": ["melt and quench on a learned NEP in LAMMPS, and an anneal on PET-MAD-S 1.6, 6 runs (99 to 101 atoms): 1,019 to 1,136 s each on 4 vCPUs (AMD EPYC).", "r²SCAN+rVV10 relaxation in VASP, 6 runs (99 to 101 atoms): 619 to 2,811 s each on 16 vCPUs (AMD EPYC, Intel Xeon).", "r²SCAN response to a field in VASP, 2 runs (99 to 101 atoms): 2,340 to 8,914 s each on 16 vCPUs (AMD EPYC).", "r²SCAN+rVV10 force constants in VASP, 2 runs (99 to 101 atoms): 684 to 787 s each on 16 vCPUs (AMD EPYC).", "r²SCAN+rVV10 elastic constants in VASP, 6 runs (99 to 101 atoms): 851 to 1,628 s each on 16 vCPUs (AMD EPYC).", "HSE06 levels in VASP, 4 runs (99 to 101 atoms): 153 to 280 s each on 16 vCPUs (AMD EPYC, Intel Xeon).", "r²SCAN optical spectrum in VASP, 4 runs (99 to 101 atoms): 415 to 1,018 s each on 16 vCPUs (AMD EPYC).", "r²SCAN response to a field in VASP, with no result, 2 runs: 186 to 7,729 s each on 16 vCPUs (AMD EPYC)."]}